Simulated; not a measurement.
{"formula": "VIr2Zn2", "space_group": "Cmmm", "property": "Mössbauer parameters", "of": {"nucleus": "193Ir"}, "method": {"name": "r²SCAN", "program": "dft", "known_error": "These runs use the DFT code's usual PAW data, as the ground state did."}, "notes": ["The hyperfine field rests on the calculated magnetic order, leaves out its orbital and dipolar parts, which can be as large, and isn't given as a value. It has hardly been tested at this nucleus, and may be several times off.", "Spin–orbit coupling is left out, which can move the gradients at and beside Ir. In our tests it moved some heavy elements' by next to nothing, and Bi's in Bi₂Se₃ by over half.", "The gradients are those of the magnetic state, whose order, uneven filling of the orbitals or slight distortion can give a site a gradient or an asymmetry that the structure's symmetry forbids.", "The remaining notes are on the crystal's structure and ground state.", "r²SCAN can give a metal moments that are too large, or that the real one lacks, and can choose the wrong order."], "caution": "The crystal's structure or ground state is in some doubt; see the notes after the results.", "values": {"sites": {"Ir": {"isomer_shift_mm_per_s": 0.6, "quadrupole_splitting_mm_per_s": 2.45, "Vzz_1e21_V_per_m2": 15.6, "asymmetry": 0.36, "Vzz_axis": "along b", "contact_hyperfine_field_T": null}}}, "structure": {"cell": {"a": 2.799, "b": 18.086, "c": 2.842}, "sites": [["V", "2a", 0, 0, 0], ["Ir", "4j", 0, 0.4082, 0.5], ["Zn", "4i", 0, 0.1886, 0]], "relaxed_in": "r²SCAN", "starting_structure": "a calculated one from the Alexandria database"}, "ground_state": {"method": "r²SCAN", "program": "dft", "energy_above_hull_meV_per_atom": 65, "magnetic_order": "antiferromagnetic", "kind_of_order_is_decided_in_this_method": false}, "notes_on_the_results": {"notes": ["The parameters are for atoms at rest. Velocities are for the γ ray of 73 keV. The splitting has the sign of eQVzz, for the ground level's tabulated quadrupole moment Q of +751 mb (Stone, IAEA, INDC(NDS)-0833, 2021).", "At Ir the calculation gives a contact hyperfine field of size 21.8 T.", "By Löwdin's projections in the DFT code, Ir's d orbitals hold 8.17 electrons, and dxy + dx²−y² − (dxz + dyz)/2 − dz² is −0.11, with z along the axis of Vzz. These counts move charge from anions to cations, so they compare only between sites with like neighbours, and to about 0.03 electron. A positive imbalance makes Vzz more positive, but uneven p orbitals, which aren't counted, often outweigh it.", "The isomer shift is against Ir metal, from the density at the nucleus by a straight line that is fitted to the measured shifts of 7 sites. So few sites make the known error itself unsure, and five of them are complex ions, which we calculated in salts of our own choice.", "The remaining notes are on the crystal's structure and ground state.", "The magnetic order is undecided, since the lowest states are too close to rank with confidence."]}, "run_times": {"this_property": ["r²SCAN single point with electric field gradients (10 atoms, 2,880 k-points, spin-polarised): 63 s on 16 vCPUs (Intel Xeon).", "r²SCAN single point with electric field gradients on a coarser k-mesh as a check (10 atoms, 1,368 k-points, spin-polarised): 63 s on 16 vCPUs (Intel Xeon).", "r²SCAN single point (10 atoms, 720 k-points, spin-polarised): 53 s on 16 vCPUs (AMD EPYC).", "Together these used 48 vCPU-minutes."]}}